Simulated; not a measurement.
{"formula": "Ba2RuIr3O12", "space_group": "Cm", "property": "Mössbauer parameters", "of": {"nucleus": "193Ir"}, "method": {"name": "r²SCAN", "program": "dft", "known_error": "These runs use the DFT code's usual PAW data, as the ground state did."}, "notes": ["The hyperfine field rests on the calculated magnetic order, leaves out its orbital and dipolar parts, which can be as large, and isn't given as a value. It has hardly been tested at this nucleus, and may be several times off.", "Spin–orbit coupling is left out, which can move the gradients at and beside Ir. In our tests it moved some heavy elements' by next to nothing, and Bi's in Bi₂Se₃ by over half.", "The gradients are those of the magnetic state, whose order, uneven filling of the orbitals or slight distortion can give a site a gradient or an asymmetry that the structure's symmetry forbids.", "The gradient at Ir depends on how its open d shell is filled, which spin–orbit coupling, left out here, can change. In our tests on four salts of Fe with nearly degenerate d orbitals, the splittings were mostly 1.6 to 3 times too large.", "The remaining notes are on the crystal's structure and ground state.", "Without a U, r²SCAN can turn an insulating oxide or halide with moments into a metal.", "The magnetic orders were compared without spin–orbit coupling, which is strong on Ru and Ir, and can change which is lowest.", "r²SCAN can give a metal moments that are too large, or that the real one lacks, and can choose the wrong order."], "caution": "The crystal's structure or ground state is in some doubt; see the notes after the results.", "values": {"sites": {"Ir1": {"isomer_shift_mm_per_s": -0.02, "quadrupole_splitting_mm_per_s": -3.81, "Vzz_1e21_V_per_m2": -23.3, "asymmetry": 0.62, "Vzz_axis": "at 56° to its shortest bond (to O)", "contact_hyperfine_field_T": null}, "Ir2": {"isomer_shift_mm_per_s": 0.0, "quadrupole_splitting_mm_per_s": -4.33, "Vzz_1e21_V_per_m2": -26.9, "asymmetry": 0.53, "Vzz_axis": "at 53° to its shortest bond (to O)", "contact_hyperfine_field_T": null}}, "mean_isomer_shift_mm_per_s": -0.01}, "structure": {"cell": {"a": 12.342, "b": 7.058, "c": 7.116, "beta": 125.01}, "sites": [["Ba", "2a", 0, 0, 0], ["Ba", "2a", 0.246, 0, 0.7615], ["Ru", "2a", 0.579, 0, 0.7693], ["Ir", "2a", 0.5805, 0, 0.2739], ["Ir", "4b", 0.3298, 0.2529, 0.2772], ["O", "2a", 0.2548, 0, 0.1774], ["O", "2a", 0.5045, 0, 0.9489], ["O", "2a", 0.6469, 0, 0.5878], ["O", "2a", 0.9039, 0, 0.3703], ["O", "4b", 0.197, 0.285, 0.3395], ["O", "4b", 0.2051, 0.3046, 0.9529], ["O", "4b", 0.4493, 0.2043, 0.182], ["O", "4b", 0.4555, 0.1966, 0.596]], "relaxed_in": "r²SCAN", "starting_structure": "a calculated one from the Alexandria database"}, "ground_state": {"method": "r²SCAN", "program": "dft", "energy_above_hull_meV_per_atom": 54, "magnetic_order": "antiferromagnetic"}, "notes_on_the_results": {"notes": ["The parameters are for atoms at rest. Velocities are for the γ ray of 73 keV. The splitting has the sign of eQVzz, for the ground level's tabulated quadrupole moment Q of +751 mb (Stone, IAEA, INDC(NDS)-0833, 2021). A site's number counts its element's sites in the structure's order.", "At Ir1 the calculation gives a contact hyperfine field of size 50.4 T.", "At Ir2 the calculation gives a contact hyperfine field of size 36.0 T.", "By Löwdin's projections in the DFT code, Ir1's d orbitals hold 6.76 electrons, and dxy + dx²−y² − (dxz + dyz)/2 − dz² is −0.44, with z along the axis of Vzz; Ir2's d orbitals hold 6.77 electrons, and dxy + dx²−y² − (dxz + dyz)/2 − dz² is −0.44, with z along the axis of Vzz. These counts move charge from anions to cations, so they compare only between sites with like neighbours, and to about 0.03 electron. A positive imbalance makes Vzz more positive, but uneven p orbitals, which aren't counted, often outweigh it.", "The isomer shift is against Ir metal, from the density at the nucleus by a straight line that is fitted to the measured shifts of 7 sites. So few sites make the known error itself unsure, and five of them are complex ions, which we calculated in salts of our own choice.", "The remaining notes are on the crystal's structure and ground state.", "The crystal's relaxation began in space group R-3m with 18 atoms in the primitive cell, and didn't keep that symmetry.", "Against the structure on which the magnetic orders were first compared, the lowest one's relaxation strains the crystal by up to 1.4% and shifts atoms by up to 0.73 Å.", "We don't give the band gap with spin–orbit coupling, which is in doubt."]}, "run_times": {"this_property": ["r²SCAN single point with electric field gradients (36 atoms, 240 k-points, spin-polarised): 9.4 min on 16 vCPUs (Intel Xeon).", "r²SCAN single point with electric field gradients on a coarser k-mesh as a check (36 atoms, 108 k-points, spin-polarised): 4.0 min on 16 vCPUs (Intel Xeon).", "r²SCAN single point (36 atoms, 256 k-points, spin-polarised): 4.8 min on 16 vCPUs (AMD EPYC).", "Together these used 4.9 vCPU-hours."]}}